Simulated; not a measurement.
{"formula": "InP", "crystal": "InP", "space_group": "F-43m", "property": "how much a point defect lowers the lattice thermal conductivity", "of": {"defect": "C between the atoms", "charge": 0, "unpaired_electrons": 2, "masses_amu": {"C": 12.0}, "1e20_per_cm3_as_percent_of_the_atoms": 0.26}, "series": ["Defects between the atoms in InP, at a charge of 0, as scatterers of heat", "C between the atoms in InP, at each charge, as a scatterer of heat", "C between the atoms in different crystals, at a charge of 0, as a scatterer of heat"], "method": {"programs": "VASP 6.6.1 for the forces, phono3py 4.13 for three-phonon scattering and the Boltzmann equation, FourPhonon 1.3 for four-phonon scattering, and our own scripts for the sum over the three lowest branches, isotope scattering (by Tamura's formula), relaxations, force constants and T-matrix", "steps": ["The defect's spin and starting structure were taken from a separate search of ours in VASP, among several structures.", "It was relaxed in r²SCAN in supercells of 64 and 216 sites, and from r²SCAN's structure in HSE06 and in PBEsol in 64, each at that method's own lattice constants, with its spin held. Since one k-point can distort a defect in the small supercell, r²SCAN relaxed it there with 4 symmetric ones, and the force that one alone then leaves was taken out of the other two methods' relaxations. Its distances and stretching constants are given for the large supercell in r²SCAN, and for the small one in the other two. ", "In each of those, force constants were calculated for the guest and its first neighbours, and for any far-moved or spin-bearing atoms and their neighbours, by moves of ±0.02 Å, with symmetry used for equivalent atoms. In r²SCAN's small supercell that was done for the nearest 16 atoms, out to about the second neighbours, and every method takes the outer ones' part from there. HSE06 and PBEsol take the change from the small supercell to the large one from r²SCAN. Further out, to about 12 Å, the change in the force constants comes from the defect's strain and the pure crystal's third-order constants.", "Each phonon's rate of scattering is the T-matrix's, which holds to all orders for one defect in an endless crystal (after Mingo and others, 2010). It's averaged over the defect's orientations, multiplied by the concentration, and added to the phonon's other rates. A rate that is given for a frequency is a weighted mean over the phonons within about 12% of it, each scaled to it as the fourth power (or within about 20% and as the square, for the pure crystal's). So near a sharp resonance it can be far from the rate at that very frequency. Mass and bonds interfere, so their separate parts don't add up to the whole. A resonance here is a frequency at which one scattering channel's phase shift rises through an odd multiple of π/2, where that channel scatters as strongly as it can. It may be sharp or very broad, and is counted only if the shift goes on by at least 0.1π before it falls back. The shifts are found with the crystal's spectrum smoothed over about 0.2% of its highest frequency, so a resonance that needs a sharper feature of that spectrum, such as a flat band's edge, isn't counted. In 200 tests on coarser grids of frequencies and wavevectors, 96% gave the same result within 3%. In the others the lowest resonance moved by up to 60%, or was found on only one grid.", "The pure crystal was relaxed in each method, at 0 K and with no thermal expansion. HSE06's was relaxed in r²SCAN with the hybrid's change in the forces and stress added, as found in a supercell of 64 atoms.", "Its harmonic force constants come from moving each atom by ±0.02 Å, in r²SCAN in a supercell of 216 atoms. HSE06's and PBEsol's are those, plus the method's own difference from r²SCAN in 64 atoms. Each supercell has one k-point, away from Γ, and a cutoff of 420 eV. The host's In has its d shell in the PAW core. The dipoles' long-range part has VASP's Born charges in PBEsol, and the electronic permittivity in r²SCAN from our DFT code. It's multiplied by 1.01 in HSE06 and 0.87 in PBEsol, as fitted to their distant force constants.", "Its third- and fourth-order constants were fitted to the forces in small, randomly shaken supercells, in r²SCAN and in PBEsol. HSE06 has no fit of its own. It takes r²SCAN's, with the third order multiplied by 1.04, the ratio of the two methods' cubic forces in one shaken supercell.", "The conductivity is the lattice's alone, with three-phonon, four-phonon and natural isotope scattering, and is a mean over directions unless one is named. Relaxation times were summed over a mesh of 29,791 wavevectors, except in the three lowest branches, which our own script summed over 6,000 distinct ones that crowd towards Γ. There the three- and four-phonon rates are interpolated, with the three-phonon ones near Γ calculated on meshes two and four times as fine. For longer waves than were calculated, both are taken to fall as the square of the frequency. What the full solution of the Boltzmann equation adds to the relaxation times' result was taken from a mesh of 9,261 wavevectors, and the tunnelling between branches was added."], "known_error": "This method missed our pass mark against measurements at 300 K. For 11 impurities that give few free carriers, r²SCAN's added thermal resistivity is typically off by a factor of 1.6, either way, where the mark was 1.5. The worst three are off by 2.5 to 3, and the conductivity itself typically by 22%. Of 21 pairs of their samples that differ clearly, 15 are in the right order. A twelfth impurity gave no result. No interstitial is in that check. The change in the force constants is cut off beyond the nearest atoms, in every method alike. Against r²SCAN's own forces for a frozen sound wave, on ten dopants, that put the bonds' part of the scattering off by about 10% in the middle of the acoustic band, and by a typical factor of 1.5 (2.7 at worst) at the lowest frequencies tested, either way. Against published calculations of 12 defects, r²SCAN's added resistivity is within 40% for nine. For three shallow dopants it's about two to four times smaller than theirs, which we haven't explained."}, "results": {"r²SCAN": {"mean_conductivity_at_300_K_W_per_m_K": {"pure": 63.4, "1e17 per cm³": 62.8, "1e18 per cm³": 58.7, "1e19 per cm³": 43.1, "1e20 per cm³": 23.2, "1e21 per cm³": 10.3}, "defects_per_cm3_that_lower_it_by": {"a tenth": 1.4e+18, "half": 3.5e+19}, "with_1e20_defects_per_cm3": {"fall_at_300_K_percent": 63, "added_thermal_resistivity_at_300_K_m_K_per_kW": 27, "conductivity_at_300_K_with_part_of_the_scattering_W_per_m_K": {"the change of the bonds alone, as if the guest had no mass": 23.2}, "other_conductivities_W_per_m_K": {"at 200 K": {"pure": 114, "with_defects": 32.6}, "at 400 K": {"pure": 41.8, "with_defects": 18.3}, "at 600 K": {"pure": 23.1, "with_defects": 12.7}, "with boundaries that limit free paths to 20 nm, at 300 K": {"pure": 5.05, "with_defects": 3.86}, "with boundaries that limit free paths to 100 nm, at 300 K": {"pure": 14.2, "with_defects": 8.12}, "with boundaries that limit free paths to 1000 nm, at 300 K": {"pure": 36.9, "with_defects": 14.3}}, "below_which_half_of_the_heat_is_carried_by_relaxation_times_at_300_K": {"frequency_THz": {"pure": 1.5}, "free_path_nm": {"pure": 620}}, "mean_scattering_rates_of_phonons_at_300_K_per_ns": {"0.5 THz": {"in_the_pure_crystal": 1.2}, "1 THz": {"in_the_pure_crystal": 5.0}, "1.5 THz": {"in_the_pure_crystal": 5.9}, "2 THz": {"in_the_pure_crystal": 20}}}, "lowest_resonance": {"frequency_THz": 1.4}, "the_guest's_neighbours": [{"to": "1 P", "distance_Å": 1.69, "stretching_constant_eV_per_Å2": 25.0}, {"to": "1 In", "distance_Å": 2.2, "stretching_constant_eV_per_Å2": 8.6}, {"to": "1 In", "distance_Å": 2.21, "stretching_constant_eV_per_Å2": 7.8}], "principal_stiffnesses_against_moving_that_atom_alone_eV_per_Å2": {"C": [1.9, 14.9, 29.3]}}, "HSE06": {"mean_conductivity_at_300_K_W_per_m_K": {"pure": 70.2, "1e17 per cm³": 69.5, "1e18 per cm³": 64.8, "1e19 per cm³": 47.8, "1e20 per cm³": 25.9, "1e21 per cm³": 11.3}, "defects_per_cm3_that_lower_it_by": {"a tenth": 1.4e+18, "half": 3.6e+19}, "with_1e20_defects_per_cm3": {"fall_at_300_K_percent": 63, "added_thermal_resistivity_at_300_K_m_K_per_kW": 24, "conductivity_at_300_K_with_part_of_the_scattering_W_per_m_K": {"the change of the bonds alone, as if the guest had no mass": 25.8}, "other_conductivities_W_per_m_K": {"at 200 K": {"pure": 124, "with_defects": 36.2}, "at 400 K": {"pure": 46.4, "with_defects": 20.3}, "at 600 K": {"pure": 26.5, "with_defects": 14.2}, "with boundaries that limit free paths to 20 nm, at 300 K": {"pure": 5.17, "with_defects": 3.96}, "with boundaries that limit free paths to 100 nm, at 300 K": {"pure": 14.8, "with_defects": 8.57}, "with boundaries that limit free paths to 1000 nm, at 300 K": {"pure": 39.8, "with_defects": 15.7}}, "below_which_half_of_the_heat_is_carried_by_relaxation_times_at_300_K": {"frequency_THz": {"pure": 1.6}, "free_path_nm": {"pure": 690}}, "mean_scattering_rates_of_phonons_at_300_K_per_ns": {"0.5 THz": {"in_the_pure_crystal": 1.1}, "1 THz": {"in_the_pure_crystal": 4.9}, "1.5 THz": {"in_the_pure_crystal": 4.6}, "2 THz": {"in_the_pure_crystal": 17}}}, "lowest_resonance": {"frequency_THz": 1.5}, "the_guest's_neighbours": [{"to": "1 P", "distance_Å": 1.69, "stretching_constant_eV_per_Å2": 26.1}, {"to": "1 In", "distance_Å": 2.18, "stretching_constant_eV_per_Å2": 9.1}, {"to": "1 In", "distance_Å": 2.21, "stretching_constant_eV_per_Å2": 7.8}], "principal_stiffnesses_against_moving_that_atom_alone_eV_per_Å2": {"C": [2.0, 15.1, 30.5]}}, "PBEsol": {"mean_conductivity_at_300_K_W_per_m_K": {"pure": 52.4, "1e17 per cm³": 52.1, "1e18 per cm³": 49.2, "1e19 per cm³": 37.0, "1e20 per cm³": 20.2, "1e21 per cm³": 8.94}, "defects_per_cm3_that_lower_it_by": {"a tenth": 1.8e+18, "half": 4.2e+19}, "with_1e20_defects_per_cm3": {"fall_at_300_K_percent": 62, "added_thermal_resistivity_at_300_K_m_K_per_kW": 30, "conductivity_at_300_K_with_part_of_the_scattering_W_per_m_K": {"the change of the bonds alone, as if the guest had no mass": 20.3}, "other_conductivities_W_per_m_K": {"at 200 K": {"pure": 97.6, "with_defects": 28.6}, "at 400 K": {"pure": 34.2, "with_defects": 15.8}, "at 600 K": {"pure": 18.5, "with_defects": 10.8}, "with boundaries that limit free paths to 20 nm, at 300 K": {"pure": 4.65, "with_defects": 3.53}, "with boundaries that limit free paths to 100 nm, at 300 K": {"pure": 12.4, "with_defects": 7.03}, "with boundaries that limit free paths to 1000 nm, at 300 K": {"pure": 30.6, "with_defects": 12.1}}, "below_which_half_of_the_heat_is_carried_by_relaxation_times_at_300_K": {"frequency_THz": {"pure": 1.4}, "free_path_nm": {"pure": 630}}, "mean_scattering_rates_of_phonons_at_300_K_per_ns": {"0.5 THz": {"in_the_pure_crystal": 1.5}, "1 THz": {"in_the_pure_crystal": 4.5}, "1.5 THz": {"in_the_pure_crystal": 9.6}, "2 THz": {"in_the_pure_crystal": 27}}}, "lowest_resonance": {"frequency_THz": 1.4}, "the_guest's_neighbours": [{"to": "1 P", "distance_Å": 1.69, "stretching_constant_eV_per_Å2": 25.5}, {"to": "1 In", "distance_Å": 2.18, "stretching_constant_eV_per_Å2": 8.8}, {"to": "1 In", "distance_Å": 2.21, "stretching_constant_eV_per_Å2": 7.3}], "principal_stiffnesses_against_moving_that_atom_alone_eV_per_Å2": {"C": [1.4, 14.0, 29.9]}}}, "structure": {"host": {"cell_in_Å": {"r²SCAN": {"a": 5.947}, "HSE06": {"a": 5.922}, "PBEsol": {"a": 5.932}}, "sites_in_r²SCAN": [["In", "4a", 0.0, 0.0, 0.0], ["P", "4c", 0.25, 0.25, 0.25]], "starting_structure": "a measured one from the Crystallography Open Database"}, "the_guest's_place_in_r²SCAN_as_fractions_of_the_cell": [0.406, 0.75, 0.75], "nearby_atoms_in_r²SCAN_in_Å_from_the_guest_with_x_along_a_and_y_in_the_plane_of_a_and_b": [["C", 0.0, 0.0, 0.0], ["P", -1.68, -0.14, 0.14], ["In", 0.78, 1.45, -1.45], ["In", 0.82, -1.45, 1.45], ["In", -2.68, 1.65, 1.65], ["In", -2.68, -1.65, -1.65], ["P", 2.14, 3.04, 0.02], ["P", 2.14, -0.02, -3.04], ["P", 2.15, 0.04, 3.05], ["P", 2.15, -3.05, -0.04], ["P", -0.87, -2.87, 2.87], ["In", 3.58, 1.52, 1.51], ["P", -0.89, 2.88, -2.88], ["In", 3.58, -1.51, -1.51], ["P", -0.93, -2.97, -2.97], ["P", -0.93, 2.98, 2.97]]}, "notes": {"on all the methods": ["These values are for this defect alone, spread at random, with no clusters or precipitates. The higher concentrations may be far more than the crystal can dissolve.", "Scattering by the defect's spin, or by its hopping between equivalent distortions, is left out.", "Spin–orbit coupling is left out.", "In r²SCAN, the added resistivity at 1e20 per cm³ changes by 1.9% without the finest mesh of wavevectors, by relaxation times, and by 0.91% if the second neighbours' own force constants come from the strain alone.", "The pure crystal's own force constants and scattering rates were calculated once beforehand, in 161 core-hours, which the runs below leave out."], "on r²SCAN": ["An atom beside the defect is held so loosely that it would move by 0.28 Å (root mean square) along its softest direction at 300 K, against 0.10 Å in the pure crystal. Harmonic force constants describe that poorly, so these values are rough."], "on HSE06": ["An atom beside the defect is held so loosely that it would move by 0.25 Å (root mean square) along its softest direction at 300 K, against 0.10 Å in the pure crystal. Harmonic force constants describe that poorly, so these values are rough."]}, "run_times": ["r²SCAN relaxation in VASP, 4 runs (65 to 217 atoms): 547 to 2,153 s each on 32 vCPUs (AMD EPYC, Intel Xeon).", "r²SCAN relaxation in VASP (65 atoms): 73 s on 16 vCPUs (Intel Xeon).", "r²SCAN force constants in VASP, 3 runs (65 atoms): 664 to 986 s each on 16 vCPUs (AMD EPYC).", "the change in the force constants, and the supercell's stability, 4 runs: 1 to 2 s each on 4 vCPUs (AMD EPYC, Intel Xeon).", "r²SCAN force constants in VASP, 8 runs (217 atoms): 1,879 to 4,215 s each on 32 vCPUs (AMD EPYC, Intel Xeon).", "the T-matrix, and the Boltzmann equation in phono3py, 3 runs: 270 to 331 s each on 16 vCPUs (AMD EPYC, Intel Xeon).", "the scattering's phase shifts, for any resonances, 3 runs: 54 to 84 s each on 16 vCPUs (AMD EPYC, Intel Xeon).", "HSE06 relaxation in VASP (65 atoms): 640 s on 32 vCPUs (AMD EPYC).", "HSE06 single point, with the orbitals' phases, in VASP (65 atoms): 312 s on 32 vCPUs (Intel Xeon).", "HSE06 force constants in VASP, 3 runs (65 atoms): 1,066 to 2,284 s each on 32 vCPUs (AMD EPYC).", "PBEsol relaxation in VASP (65 atoms): 365 s on 16 vCPUs (AMD EPYC).", "PBEsol force constants in VASP (65 atoms): 810 s on 16 vCPUs (AMD EPYC)."]}